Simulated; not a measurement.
{"formula": "TaO(AsO4)", "space_group": "Pnma", "property": "large polarons", "method": {"name": "r²SCAN, by Fröhlich's model and Feynman's solution of it, from the band masses, the Born charges and the vibrations at Γ", "program": "dft", "known_error": "In our tests on six simple semiconductors and halides, the electrons' coupling lay within 20% of the value that follows from measurements in five (listed by Devreese, arXiv:cond-mat/0004497) and was half of it in CuCl (whose measured phonon we took from memory), and holes, edges of d or f bands and compounds of Pb, Bi or Po weren't tested."}, "notes": ["Spin–orbit coupling is left out. Where an edge is made of the levels of Ta or As, other than s levels, it can change that carrier's mass severalfold, and the other values change with the mass.", "Masses are in electron masses, at the polar phonons' energy from each band edge, and α is the Fröhlich coupling. The model leaves out short-range forces, which can trap a carrier whatever its α.", "Here k is in the reciprocal vectors of the cell that is given.", "The remaining notes are on the crystal's structure and ground state.", "In a wide-gap oxide of Ti, V, Nb, Ta, Mo or W, the gap in r²SCAN is typically 0 to 15% below the measured edge of absorption, by our tests."], "caution": "Some of these results are doubtful; see the notes after them.", "values": {"electron_frohlich_coupling": null, "electron_polaron_binding_meV": null, "electron_polaron_mass_m_e": null, "hole_frohlich_coupling": null, "hole_polaron_binding_meV": null, "hole_polaron_mass_m_e": null, "mean_longitudinal_polar_phonon_meV": null}, "structure": {"cell": {"a": 11.662, "b": 5.508, "c": 6.874}, "sites": [["Ta", "4c", 0.0589, 0.25, 0.161], ["As", "4c", 0.346, 0.25, 0.9723], ["O", "4a", 0, 0, 0], ["O", "4c", 0.2049, 0.25, 0.0183], ["O", "4c", 0.4142, 0.25, 0.1866], ["O", "8d", 0.1229, 0.0008, 0.3483]], "relaxed_in": "r²SCAN", "starting_structure": "a calculated one from the Materials Project"}, "ground_state": {"method": "r²SCAN", "program": "dft", "energy_above_hull_meV_per_atom": 9, "magnetic_order": "none"}, "notes_on_the_results": {"notes": ["A vibration at Γ is imaginary, at 66i cm⁻¹, so the crystal would distort. That vibration's kinetic energy is 92% O.", "ε∞ is 3.54. What follows is for the undistorted crystal, and leaves out any vibration that stays imaginary with the long wave's own field. By the others, 1/ε∞ − 1/ε₀, as a mean over directions, is 0.223. The longitudinal polar modes that screen most lie between 37 and 126 meV. One mean stands for them only roughly. Of all this, only ε∞ counts as a value.", "Electrons, at Γ: the conductivity mass is 0.80, and α uses ⟨√m⟩² = 1.5. Summed over the polar modes, α is 3.74, and with a mean phonon of 77 meV the length √(ħ/2mω) is 5.7 Å. The polaron is bound by 304 meV, and its mass is 4.5. With the band's anisotropy, the coupling is taken to add to the polaron's mass as α = 5.70 would in a round band. By direction and band, the masses run from about 0.33 to 8.7 or more, so one mass stands for them only roughly. The polaron's mass is unsure, since at so strong a coupling it rises steeply with any error in α, and the carrier may trap itself. None of these numbers for the electrons counts as a value, since the crystal would distort.", "Holes, at Γ: the conductivity mass is 2.2, and α uses ⟨√m⟩² = 3.9. Summed over the polar modes, α is 6.07, and with a mean phonon of 77 meV the length √(ħ/2mω) is 3.5 Å. The polaron is bound by 525 meV, and its mass is 140. With the band's anisotropy, the coupling is taken to add to the polaron's mass as α = 9.08 would in a round band. By direction and band, the masses run from about 0.99 to 16 or more, so one mass stands for them only roughly. The polaron's binding and mass are unsure, since so strongly coupled a carrier may well trap itself and hop, which a large polaron's model doesn't describe. None of these numbers for the holes counts as a value, since the crystal would distort, and since in r²SCAN another valley at the zone-boundary point k = (0.5, 0, 0.5), or a flat stretch of the band, lies within 0.05 eV of their edge, and the model leaves that out.", "The remaining notes are on the crystal's structure and ground state.", "The crystal lies 9 meV per atom above another structure of this formula, one from our own calculations in space group Cmc2_1."]}, "run_times": {"this_property": ["r²SCAN DFPT Γ-point phonons, permittivity and Born charges with their ground state (28 atoms, 24 k-points, further k-points of its own for the field's response): 2.4 min on 16 vCPUs (Intel Xeon).", "r²SCAN single point with band energies, 3 runs (28 atoms, 24 k-points): from 5 s (bands at 17 k-points) to 23 s (bands at 56 k-points) on 16 vCPUs, summing to 44 s.", "Together these used 50 vCPU-minutes."]}}